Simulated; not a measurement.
{"formula": "Ce3N4", "space_group": "R-3m", "property": "orbital make-up of the electronic states", "method": {"name": "r²SCAN, with Löwdin's projections of the states", "program": "our DFT code", "known_error": "In our tests on 61 crystals, our DFT code and VASP agreed within 0.05 eV on a centre and 1 point on a share nine times in ten, but another choice of orbitals often changes a share by 10 to 60% of itself, and typically moves a centre by 0.1 eV, or by 0.3 for an early metal's d and 0.7 for a metal's p."}, "notes": ["Our DFT code projects the states on free atoms' orbitals, made orthogonal by Löwdin's method, and our own script averages over energy, so counts and shares are approximate.", "A shell's centre is the mean energy of the middle 80% of its filled states, over all its element's atoms, and its marks are the means around their 10% and 90% points. Its count includes its share of the bonds, so a formally empty shell has one too.", "What a shell has below the lowest energy that is counted, as in the 2s bands of N, O and F, is left out, so its count can be short.", "Energies are from the valence-band top, and states are counted down to −12 eV. A shell may have gaps between its marks, so its centre is a mean and needn't be a level. Weight in a distant band can pull a mark far out, and the centre too.", "The shares of the highest filled and the lowest empty state are means over any states that are degenerate with them. Those within 0.3 eV can differ, since a flatter band nearby can outweigh that state.", "The rest of the states lies in shells that aren't named, such as most elements' outer s, or in no orbital, as between the atoms. Most metals' empty p shells aren't projected on, so their neighbours' counts and shares take in part of that weight.", "The d shell of Ce is wide enough to take in part of the neighbours' states, so its weight in the filled states can be too high.", "These states are calculated without spin–orbit coupling, which would split Ce 4f.", "The remaining notes are on the crystal's structure and ground state.", "The gap in r²SCAN is typically 20 to 30% too narrow, by our tests."], "values": {"filled_shells": {"Ce 5d": {"electrons_per_atom": 1.8, "centre_eV": -2.48, "lower_mark_eV": -7.7, "upper_mark_eV": -1.1}, "Ce 4f": {"electrons_per_atom": 0.9, "centre_eV": -1.15, "lower_mark_eV": -2.6, "upper_mark_eV": -0.4}, "N 2p": {"electrons_per_atom": 3.8, "centre_eV": -1.75, "lower_mark_eV": -3.0, "upper_mark_eV": -0.6}}, "shares_within_0.3_eV_of_the_valence_band_top_percent": {"N 2p": 60, "Ce 4f": 30, "Ce 5d": 3, "the rest": 6}, "shares_within_0.3_eV_of_the_conduction_band_bottom_percent": {"Ce 4f": 95, "Ce 5d": 4, "N 2p": 1, "the rest": 1}, "shares_of_the_highest_filled_state_percent": {"N 2p": 59, "Ce 4f": 31, "Ce 5d": 4, "the rest": 7}, "shares_of_the_lowest_empty_state_percent": {"Ce 4f": 98, "N 2p": 1, "Ce 5d": 1, "the rest": 1}}, "structure": {"cell": {"a": 3.749, "c": 26.481}, "sites": [["Ce", "3a", 0, 0, 0], ["Ce", "6c", 0, 0, 0.2225], ["N", "6c", 0, 0, 0.1319], ["N", "6c", 0, 0, 0.3772]], "relaxed_in": "r²SCAN", "starting_structure": "a calculated one, made by putting other elements into a structure from the Materials Project or the Crystallography Open Database and relaxing it with the learned potential PET-OMat"}, "ground_state": {"method": "r²SCAN", "program": "our DFT code", "energy_above_hull_meV_per_atom": 0, "magnetic_order": "none"}, "run_times": {"this_property": ["Our DFT code, r²SCAN single point with density of states (7 atoms, 8×8×8 k-mesh, 17×17×17 k-mesh for the density of states): 14 s on 16 vCPUs (AMD EPYC)."]}}